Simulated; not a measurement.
{"material": "amorphous SiO₂/largely crystalline HfO₂ with an oxide layer of 75% Li and 25% Dy", "family": "dipole layers between amorphous silica and largely crystalline hafnia", "design": {"dopant": "Li", "codopant": "Dy", "share": 25}, "added_cations_1e14_per_cm2": {"Dy": 1.81, "Li": 5.44}, "method": "Learned potentials made this structure. NEP89 quenched the two films, and PET-MAD relaxed them, and then, with every mass set to 25 u, melted the middle of the stack at 5000 K, held it at 3200 K for 4.5 ps, cooled it to 1400 K in 9 ps and then to 100 K, and relaxed it. r²SCAN in our DFT code at 500 eV (PAW, Γ point, dipole correction) then relaxed it for up to 12 steps, towards 0.12 eV/Å. Atoms tagged 0 stayed where the potentials put them, and those tagged 2 moved as one body. The undoped stacks' and crystalline oxides' values were calculated beforehand in our DFT code, with the same PAW files. A threshold shift is the vacuum step of a blank, which is the same stack with a layer of HfO₂, less this stack's. The learned potential is poor for open 4f shells, so it melted Y in place of Dy, and only the DFT relaxation tells the two apart. There Dy is trivalent, with its 4f electrons held in the core, so their levels are left out of the gap.", "check_against_measurements": "This method missed its check: for six elements, differences between mean shifts were 0.32 V off, where 0.25 was allowed and predicting no change gives 0.44. That supports a large change's direction, and not its size. The other quantities are unchecked. Measured with Dy alone, in other stacks: about −0.25 V from a 1 nm cap, of which an unknown share reached the interface (Van Elshocht et al., Journal of Vacuum Science and Technology B 27, 209, 2009). No measured shift was compared for Li.", "limits": "There is no silicon channel, gate metal or fixed charge, and the layer was put at the interface by hand. The potentials have no explicit long-range electrostatics. PET-MAD's energies favour large dipoles more than r²SCAN's do, so it probably exaggerates differences between layers. The slab's free faces can set its gap. The melt's height is fixed by an assumed volume for each oxide, which the added thickness mostly repeats.", "note": "This is one small glass. Its step scatters from glass to glass by 0.6 to 1.2 V, depending on the layer, so only the mean of many is a prediction. A state's shares are as our DFT code divides it among the atoms, and another division would give other shares.", "caution": "Some of these results are doubtful; see the notes after them.", "zero_of_the_shifts": "The blank only adds HfO₂ to HfO₂, which should shift nothing, yet its vacuum step lies 0.26 ± 0.05 V from that of the stack with no layer, for an unknown cause. So the zero of these shifts is unsure by about that much, and those from the blank were mostly more negative than the measured ones.", "threshold_shift_of_all_cells_V": {"mean": -0.707, "standard_error": 0.075, "cells": 128, "mean_from_the_stack_with_no_layer": -0.443}, "r2SCAN": {"vacuum_step_hafnia_less_silica_eV": -2.091, "slab_gap_eV": 3.219, "highest_filled_state_shares": {"O": 0.93, "Si": 0.03, "Hf": 0.0, "Li": 0.04, "Dy": 0.0}, "lowest_empty_state_shares": {"O": 0.39, "Si": 0.0, "Hf": 0.61, "Li": 0.0, "Dy": 0.0}, "threshold_shift_V": 0.52, "largest_force_left_eV_per_angstrom": 0.049, "dopants": {"Dy": {"effective_coordination_number": 4.22, "oxygen_bond_angstrom": 2.177, "share_of_its_oxygens_on_Si": 0.88, "share_of_its_oxygens_on_Hf": 0.38}, "Li": {"effective_coordination_number": 2.71, "oxygen_bond_angstrom": 1.876, "share_of_its_oxygens_on_Si": 0.6, "share_of_its_oxygens_on_Hf": 0.4}}, "Si_O_Si_bridges": 40, "oxygens_on_one_Si": 16, "O_O_bonds": 0}, "structure_from_the_learned_potentials": {"cell_angstrom": [10.5, 10.5, 28.0], "elements": "O Si Si O O Si Si O O Si O O O O O O Si Si O O O O O Si O O O O O Si O O Si Si Si O O O O O Si O Si O O Si O Si O O O O O O Si Si Si O Si O Si O O O O O Si Si Si O O O O O O O Hf O O Hf Hf O Hf O Hf O O Hf O O O Hf O O Hf O Hf O O Hf O O O O Hf O O O Hf Hf O O O Hf O Hf O Hf O O O Hf O Hf O Hf O O O Hf O O Hf O O Hf O Hf O O O Hf O O Li O Li O O O Li Dy O Li Dy O Li Li", "tags": "01110110100100100000110011110000010110001101001101000110001101001101100012212112121121211212222111121122221221122221211121122112121112212211212211111111111111", "positions_angstrom": [[3.617, 1.126, 7.372], [1.536, 1.164, 10.724], [0.228, 1.097, 15.517], [8.16, 0.583, 10.24], [2.63, 7.328, 5.546], [6.721, 4.944, 10.965], [3.796, 4.66, 14.712], [6.095, 4.151, 5.782], [8.579, 8.262, 14.404], [1.507, 3.139, 6.168], [9.418, 0.23, 5.999], [1.91, 8.191, 9.992], [2.141, 4.634, 5.929], [0.182, 6.115, 5.991], [6.134, 3.521, 10.278], [10.441, 2.784, 5.836], [6.279, 2.517, 5.973], [1.749, 6.162, 6.322], [7.219, 9.412, 6.851], [8.988, 1.961, 7.922], [7.347, 3.212, 14.786], [0.544, 0.1, 14.319], [2.459, 2.173, 5.272], [8.832, 9.543, 6.952], [6.932, 4.661, 12.561], [4.287, 8.579, 10.945], [2.283, 8.05, 12.664], [9.534, 9.965, 12.058], [9.32, 8.074, 6.556], [2.61, 7.685, 8.641], [4.846, 8.746, 6.312], [6.202, 2.205, 7.572], [6.778, 5.261, 6.773], [8.291, 9.6, 11.129], [9.443, 6.507, 6.927], [0.277, 1.091, 9.737], [1.16, 2.421, 15.291], [1.699, 2.822, 7.763], [9.465, 6.393, 8.559], [7.808, 2.2, 5.521], [9.18, 6.889, 14.917], [5.73, 6.267, 10.774], [3.26, 8.761, 6.089], [0.04, 6.273, 11.043], [5.09, 1.649, 5.256], [9.194, 1.832, 6.297], [2.814, 1.726, 9.884], [2.674, 8.782, 11.291], [9.324, 9.931, 8.45], [8.153, 5.434, 10.472], [3.969, 6.852, 8.955], [2.619, 8.9, 7.566], [6.53, 4.688, 8.273], [2.218, 10.335, 11.423], [6.894, 4.636, 14.176], [3.077, 2.262, 8.399], [6.088, 8.315, 7.218], [6.265, 6.781, 6.728], [9.24, 6.623, 10.16], [1.132, 2.082, 11.976], [3.602, 1.123, 5.741], [5.353, 5.016, 14.514], [8.343, 5.433, 6.428], [1.749, 6.509, 7.929], [6.857, 9.427, 11.796], [8.639, 8.119, 10.409], [5.746, 3.326, 8.65], [9.288, 0.876, 9.127], [5.101, 7.51, 9.95], [5.972, 8.356, 8.851], [3.092, 10.142, 5.238], [4.138, 3.494, 8.499], [3.183, 10.155, 15.504], [0.154, 7.873, 20.738], [0.203, 9.624, 22.693], [0.95, 0.678, 16.995], [1.569, 9.623, 21.218], [6.592, 9.72, 19.143], [6.191, 2.616, 19.08], [6.818, 2.616, 21.236], [10.462, 7.762, 18.497], [5.407, 0.871, 20.748], [7.813, 2.662, 16.668], [3.527, 1.215, 17.831], [9.41, 4.367, 22.328], [1.66, 7.902, 17.191], [8.262, 9.62, 22.758], [10.296, 4.203, 18.588], [6.511, 4.38, 17.104], [7.929, 4.366, 20.95], [7.865, 5.791, 14.943], [6.818, 6.117, 21.236], [3.005, 9.621, 22.752], [8.264, 6.12, 22.758], [1.569, 2.622, 21.215], [9.098, 2.335, 18.518], [5.67, 7.925, 18.596], [6.219, 1.213, 16.756], [9.403, 9.462, 18.409], [6.821, 9.618, 21.232], [1.396, 9.707, 19.112], [4.348, 9.35, 18.067], [5.448, 2.616, 22.709], [5.402, 4.366, 20.75], [1.568, 6.123, 21.218], [2.684, 7.873, 20.934], [9.497, 7.071, 16.545], [7.932, 7.868, 20.945], [9.408, 7.869, 22.328], [5.313, 4.491, 18.664], [6.663, 6.067, 19.124], [5.404, 7.862, 20.749], [8.262, 2.616, 22.762], [9.41, 0.87, 22.327], [5.449, 6.114, 22.709], [2.555, 9.754, 17.384], [0.152, 4.371, 20.736], [5.398, 0.785, 18.586], [3.523, 4.073, 17.97], [4.452, 1.135, 13.369], [0.205, 2.622, 22.694], [2.306, 2.713, 17.1], [3.642, 3.164, 15.445], [4.151, 4.37, 22.33], [5.447, 9.618, 22.699], [2.537, 5.984, 17.444], [9.286, 6.081, 18.834], [2.686, 0.87, 20.932], [9.038, 4.266, 16.973], [4.151, 7.869, 22.33], [4.264, 6.445, 18.346], [6.813, 7.654, 17.046], [10.249, 0.706, 18.73], [2.682, 4.375, 20.934], [0.204, 6.12, 22.694], [4.992, 0.48, 15.136], [0.157, 0.876, 20.736], [4.152, 0.869, 22.329], [2.935, 4.447, 13.318], [1.204, 2.566, 18.973], [7.935, 0.869, 20.942], [7.883, 5.954, 17.329], [3.006, 2.621, 22.745], [3.005, 6.123, 22.749], [7.457, 8.957, 15.811], [3.102, 5.854, 15.532], [5.392, 10.43, 12.032], [9.191, 1.351, 15.904], [1.166, 4.444, 17.136], [6.054, 9.544, 14.725], [7.023, 8.662, 13.421], [2.6, 2.236, 13.553], [10.449, 6.308, 14.168], [10.14, 1.009, 12.67], [1.333, 6.068, 12.656], [1.319, 6.127, 19.112], [9.855, 9.28, 13.628], [2.091, 9.387, 14.1]]}, "structure_after_r2SCAN": {"cell_angstrom": [10.5, 10.5, 28.0], "elements": "O Si Si O O Si Si O O Si O O O O O O Si Si O O O O O Si O O O O O Si O O Si Si Si O O O O O Si O Si O O Si O Si O O O O O O Si Si Si O Si O Si O O O O O Si Si Si O O O O O O O Hf O O Hf Hf O Hf O Hf O O Hf O O O Hf O O Hf O Hf O O Hf O O O O Hf O O O Hf Hf O O O Hf O Hf O Hf O O O Hf O Hf O Hf O O O Hf O O Hf O O Hf O Hf O O O Hf O O Li O Li O O O Li Dy O Li Dy O Li Li", "tags": "01110110100100100000110011110000010110001101001101000110001101001101100012212112121121211212222111121122221221122221211121122112121112212211212211111111111111", "positions_angstrom": [[3.617, 1.126, 7.372], [1.544, 1.126, 10.704], [-0.039, 0.996, 15.498], [8.192, 0.585, 10.258], [2.63, 7.328, 5.546], [6.686, 4.922, 10.961], [3.585, 4.601, 14.75], [6.095, 4.151, 5.782], [8.29, 8.184, 14.428], [1.507, 3.139, 6.168], [9.418, 0.23, 5.999], [1.9, 8.179, 9.99], [2.141, 4.634, 5.929], [0.182, 6.115, 5.991], [6.116, 3.499, 10.277], [10.441, 2.784, 5.836], [6.279, 2.517, 5.973], [1.749, 6.162, 6.322], [7.219, 9.412, 6.851], [8.988, 1.961, 7.922], [7.085, 3.137, 14.791], [0.263, -0.023, 14.321], [2.459, 2.173, 5.272], [8.832, 9.543, 6.952], [6.818, 4.635, 12.567], [4.271, 8.535, 10.968], [2.224, 8.004, 12.662], [9.562, 9.793, 11.987], [9.32, 8.074, 6.556], [2.61, 7.685, 8.641], [4.846, 8.746, 6.312], [6.202, 2.205, 7.572], [6.778, 5.261, 6.773], [8.257, 9.567, 11.101], [9.443, 6.507, 6.927], [0.31, 1.052, 9.691], [0.938, 2.289, 15.276], [1.699, 2.822, 7.763], [9.465, 6.393, 8.559], [7.808, 2.2, 5.521], [8.931, 6.828, 14.94], [5.72, 6.255, 10.763], [3.26, 8.761, 6.089], [-0.031, 6.317, 11.06], [5.09, 1.649, 5.256], [9.194, 1.832, 6.297], [2.824, 1.718, 9.89], [2.659, 8.744, 11.3], [9.324, 9.931, 8.45], [8.137, 5.386, 10.492], [3.969, 6.852, 8.955], [2.619, 8.9, 7.566], [6.53, 4.688, 8.273], [2.233, 10.31, 11.43], [6.682, 4.568, 14.169], [3.077, 2.262, 8.399], [6.088, 8.315, 7.218], [6.265, 6.781, 6.728], [9.177, 6.614, 10.146], [1.06, 2.01, 11.957], [3.602, 1.123, 5.741], [5.137, 4.95, 14.492], [8.343, 5.433, 6.428], [1.749, 6.509, 7.929], [6.834, 9.503, 11.818], [8.482, 8.074, 10.357], [5.746, 3.326, 8.65], [9.301, 0.873, 9.123], [5.098, 7.506, 9.946], [5.972, 8.356, 8.851], [3.092, 10.142, 5.238], [4.138, 3.494, 8.499], [2.857, 10.098, 15.493], [-0.232, 7.737, 20.751], [-0.184, 9.488, 22.705], [0.635, 0.561, 16.99], [1.182, 9.486, 21.23], [6.231, 9.58, 19.169], [5.844, 2.484, 19.109], [6.431, 2.479, 21.249], [10.132, 7.654, 18.489], [5.02, 0.734, 20.76], [7.523, 2.547, 16.654], [3.2, 1.089, 17.875], [9.023, 4.23, 22.341], [1.352, 7.78, 17.21], [7.875, 9.484, 22.771], [9.992, 4.105, 18.587], [6.2, 4.248, 17.123], [7.542, 4.229, 20.962], [7.648, 5.695, 14.969], [6.431, 5.98, 21.249], [2.618, 9.484, 22.765], [7.877, 5.984, 22.771], [1.182, 2.485, 21.228], [8.763, 2.204, 18.514], [5.331, 7.794, 18.593], [5.934, 1.076, 16.778], [9.073, 9.349, 18.419], [6.434, 9.481, 21.244], [1.064, 9.581, 19.113], [4.053, 9.225, 17.968], [5.061, 2.48, 22.721], [5.016, 4.229, 20.762], [1.181, 5.986, 21.23], [2.297, 7.737, 20.946], [9.202, 6.982, 16.578], [7.546, 7.731, 20.957], [9.021, 7.732, 22.34], [4.99, 4.364, 18.674], [6.328, 5.937, 19.135], [5.017, 7.725, 20.762], [7.876, 2.479, 22.774], [9.023, 0.733, 22.34], [5.062, 5.978, 22.721], [2.232, 9.636, 17.365], [-0.234, 4.235, 20.749], [5.07, 0.659, 18.594], [3.185, 3.96, 18.026], [4.319, 1.108, 13.442], [-0.182, 2.486, 22.706], [2.016, 2.602, 17.113], [3.394, 3.126, 15.505], [3.764, 4.234, 22.343], [5.061, 9.482, 22.712], [2.221, 5.868, 17.46], [8.947, 5.972, 18.851], [2.3, 0.734, 20.944], [8.735, 4.154, 16.991], [3.764, 7.733, 22.343], [3.927, 6.317, 18.393], [6.48, 7.514, 17.052], [9.929, 0.593, 18.722], [2.296, 4.238, 20.947], [-0.183, 5.984, 22.707], [4.726, 0.317, 15.172], [-0.23, 0.739, 20.749], [3.766, 0.732, 22.341], [2.723, 4.387, 13.36], [0.864, 2.443, 18.982], [7.548, 0.732, 20.954], [7.567, 5.83, 17.341], [2.619, 2.485, 22.757], [2.619, 5.987, 22.762], [7.108, 8.782, 15.798], [2.894, 5.79, 15.582], [5.396, 10.577, 12.069], [8.927, 1.289, 15.869], [0.859, 4.322, 17.124], [5.728, 9.361, 14.7], [6.764, 8.573, 13.37], [2.439, 2.18, 13.581], [10.243, 6.331, 14.193], [10.089, 0.876, 12.584], [1.187, 6.073, 12.709], [0.961, 5.977, 19.116], [9.564, 9.199, 13.638], [1.826, 9.334, 14.043]]}, "notes_on_the_results": {"known_limit": "Where our DFT code holds a lanthanide's 4f shell in the core, it uses pslibrary's PAW files with an added f projector. That projector was set by agreement with VASP, so a repeat in VASP isn't wholly independent. "}, "run_times": ["melt and quench of 2 cells with the learned potential PET-MAD, 64 runs (158 atoms): 2,567 to 4,824 s each on 4 vCPUs (AMD EPYC, Intel Xeon).", "r²SCAN relaxation in our DFT code, 128 runs (158 atoms): 110 to 700 s each on 16 vCPUs (AMD EPYC, Intel Xeon).", "HSE06 single point in our DFT code, 4 runs (158 atoms): 462 to 659 s each on 16 vCPUs (AMD EPYC)."]}